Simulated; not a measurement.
{"formula": "In4Sn5", "space_group": "C2/m", "property": "Bader charges", "method": {"name": "r²SCAN, with Bader's analysis of the density", "program": "our DFT code", "known_error": "In our tests on over 100 crystals, our DFT code's and VASP's mean charges of an element differed by 0.01 e in the median, and by about 0.3 e at most, in perchlorates, where our DFT code's match a calculation with all the electrons."}, "notes": ["Sites are numbered by element in the order of the structure's list, and are given only where an element's atoms differ by 0.05 e or more.", "A Bader charge is not an oxidation state: in a salt it's usually smaller, and in an alloy it also counts how the atoms share the space.", "Our own script averages the atoms' charges, and gives any maximum of the density on a bond between two like atoms of a non-metal or metalloid to those atoms.", "Electrons between the atoms, as in an electride, count as an atom's unless the density has a maximum there.", "The values leave out spin–orbit coupling.", "The remaining notes are on the crystal's structure and ground state.", "r²SCAN puts grey tin, the reference for Sn, about 0.1 eV per atom too far below white tin, the metal (against the real difference in Mehl et al., arXiv:2010.07168). So a metal's formation energy can be about 0.1 eV too high for each Sn atom, as our fit to measured intermetallics also finds, with a wide scatter. That changes its energy above the hull only where elemental Sn is a competing phase."], "caution": "The crystal's structure or ground state is in some doubt; see the notes after the results.", "structure": {"cell": {"a": 9.802, "b": 5.491, "c": 9.091, "beta": 89.99}, "sites": [["In", "4i", -0.0004, 0, 0.6688], ["In", "4i", 0.334, 0, 0.6647], ["Sn", "2a", 0, 0, 0], ["Sn", "4i", 0.3329, 0, 0.3308], ["Sn", "4i", 0.3334, 0, 0.0055]], "relaxed_in": "r²SCAN", "starting_structure": "a calculated one from the Alexandria database"}, "values": {"mean_charges_e": {"In": 0.13, "Sn": -0.1}, "charges_of_unlike_sites_e": {"In1": 0.1, "In2": 0.16, "Sn1": -0.09, "Sn2": -0.19, "Sn3": -0.02}, "mean_basin_volumes_Å3": {"In": 25.8, "Sn": 28.3}}, "ground_state": {"method": "r²SCAN", "program": "our DFT code", "energy_above_hull_meV_per_atom": 70, "magnetic_order": "none"}, "notes_on_the_results": {"notes": ["The remaining notes are on the crystal's structure and ground state.", "The crystal's relaxation moved far from the starting structure."]}, "run_times": {"this_property": ["Our DFT code, r²SCAN single point with Bader charges (9 atoms, 360 k-points): 13 s on 16 vCPUs (AMD EPYC)."]}}